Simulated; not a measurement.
{"formula": "BaGe4O9", "space_group": "P321", "property": "point defect", "of": {"defect": "As on Ge's site", "site": ["Ge", "2d", "1/3", "2/3", 0.1011]}, "method": {"name": "r²SCAN supercell at one k-point, searched from several starting structures in PBEsol, corrected for its size, and set against HSE06's band edges", "program": "VASP 6.6.1, with our DFT code for the band edges and the permittivity, and pydefect 0.10.1 for the correction", "known_error": "Twenty donors' levels were 0.15 eV from measured ones on average, but the seven deeper than 0.1 eV were 0.4 off and the worst 1.4; formation energies were 0.5 eV off for Schottky and Frenkel pairs, nearly all in halides, and a like calculation of neutral oxygen vacancies was 0.8 eV off."}, "notes": ["The remaining notes are on the crystal's structure and ground state.", "The gap in r²SCAN is typically 20 to 30% too narrow, by our tests."], "caution": "Some of these results are doubtful; see the notes after them.", "values": {"host_band_gap_eV": 5.2, "stable_charges": null, "transition_levels": [{"charges": "+1/0", "above_valence_band_eV": null, "below_conduction_band_eV": null}, {"charges": "0/-1", "above_valence_band_eV": null, "below_conduction_band_eV": null}], "formation_energy_with_fermi_level_at_valence_band_top_eV": {"+1": -2.87, "0": null, "-1": 6.44}, "formation_energy_with_fermi_level_in_mid_gap_eV": -0.27, "growth_for_these_energies": {"favours_the_defect": "most", "chemical_potentials_from_elements_at_0_K_eV": {"As": -0.27, "Ge": -1.59}, "in_equilibrium_with": ["solid GeO₂ from the Materials Project", "solid As₂O₃ from the Materials Project", "solid Ba₃(AsO₄)₂ from the Materials Project"]}, "unpaired_electrons": {"+1": 0, "0": 1, "-1": 0}}, "structure": {"cell": {"a": 11.649, "c": 4.755}, "sites": [["Ba", "3e", 0.332, 0, 0], ["Ge", "1a", 0, 0, 0], ["Ge", "2d", "1/3", "2/3", 0.1011], ["Ge", "3f", 0.821, 0, 0.5], ["Ge", "6g", 0.1498, 0.6625, 0.5916], ["O", "3f", 0.5179, 0, 0.5], ["O", "6g", 0.0636, 0.1519, 0.2352], ["O", "6g", 0.1115, 0.7868, 0.6916], ["O", "6g", 0.182, 0.5885, 0.8753], ["O", "6g", 0.2501, 0.5137, 0.3256]], "relaxed_in": "r²SCAN", "starting_structure": "a calculated one from the Materials Project"}, "ground_state": {"method": "r²SCAN", "program": "our DFT code", "energy_above_hull_meV_per_atom": 0, "magnetic_order": "none"}, "notes_on_the_results": {"notes": ["Charges from +1 to −1 were calculated, in a supercell of 84 atoms whose images lie 9.5 Å apart. There, at one mean-value k-point, away from Γ, VASP relaxed 13 defect structures with PBEsol, and then, with r²SCAN, the best at each charge that the defect held. A relaxation stops, often at its first step in the second functional, once it is predicted to gain under 4 meV more in the first or 8 meV in the second, and that gain is counted. One that runs out of steps may have up to 50 meV left. The size correction (after Kumagai and Oba) uses a static permittivity of 9.8 to 12.0 by axis. Of three sites it is on the one that is lowest at a charge of +1, by 0.21 and 0.37 eV in PBEsol. Its other charges were started only there, and on another site its levels may differ. Of the six sites that Ge has, only three were calculated.", "Aligned by the mean electrostatic potential, HSE06's valence-band top lies 0.82 eV below r²SCAN's, and its conduction-band bottom 0.34 eV above r²SCAN's, whose gap is 4.04 eV with the supercell's settings. Unless it is said below, a deep level stays put while those edges move, so its depth changes by that edge's shift.", "At a charge of +1, it has 6 O at 1.82 Å, where Ge had 6 O at 1.87 Å. At a charge of −1, it has 6 O at 1.91 to 2.28 Å, where Ge had 6 O at 1.87 Å. At a charge of 0 the defect has the localised electron. 38% of its orbital is on one Ge, with 43% in all on three O nearby. The Ge's 4 bonds to O, of 1.75 to 1.79 Å, lengthen by between 0.07 and 0.17 Å. The Ge moves 0.33 Å relative to those neighbours. A bond forms between one Ge and one O, which close from 2.79 to 2.05 Å.", "The following capture's numbers are only for information, and aren't settled, since the energy of one of its two charges isn't. At a charge of 0 the defect can capture a hole from the valence-band top, which frees 4.59 eV. The atoms then move, by 4.8 amu^½ Å in mass-weighted distance, and give 2.23 eV to phonons, so the emission peaks at 2.36 eV. Of that relaxation, 0.38 eV is the correction for the cell's size, mostly for the ions' polarisation beyond it. The motion and its forces are only those within the cell. By the forces that set off that motion, the phonons' mean energy is 54 meV, and so the Huang–Rhys factor is 41. That makes the band 0.82 eV wide at half its height in the cold, and 0.93 eV at 300 K. The two states' parabolas cross 0.62 eV up, which is the classical barrier to capture without light. Any error in HSE06's gap passes into these energies.", "At a charge of 0 the electron is loosely trapped. In our tests such ones came out up to 1.1 eV deeper than in HSE06, so that charge's energy and levels aren't settled.", "These numbers aren't settled, and are only for information. The charges that came out stable are +1, 0 and −1. With the Fermi level at the valence-band top, the formation energy came out at 1.72 eV at a charge of 0. A localised carrier's energy is from an orbital of the distorted cell without it, and moves with its band edge from r²SCAN to HSE06. Counted from the valence-band top, the runs put the level (+1/0) at 4.59 eV and the level (0/−1) at 4.72 eV.", "O₂ is taken as no richer than at 1000 K and 1 bar, and all else is at 0 K. With the Fermi level less than 2.87 eV above the valence-band top its energy is below zero, so it would form until it had pushed the Fermi level back.", "Only the nearest neighbours are listed, so longer bonds may be left out. HSE06 often makes so wide a gap too narrow, by a few tenths of an eV or, in the widest, by over 2 eV, so levels may lie further from one edge or both than is given, and one just inside the true gap may be missed. The edges' error also passes into the formation energies of charged states, and of those with a shallow or localised carrier.", "The remaining notes are on the crystal's structure and ground state.", "The crystal's relaxation began in space group P3 with 42 atoms in the primitive cell, and ended within 0.03 Å of the higher symmetry of space group P321."]}, "run_times": {"this_property": ["Our DFT code, r²SCAN single point (42 atoms, 20 k-points): 30 s on 4 vCPUs (AMD EPYC).", "Our DFT code, r²SCAN single point (42 atoms, 81 k-points): 27 s on 16 vCPUs (AMD EPYC).", "Our DFT code, HSE06 single point with band energies (42 atoms, 16 k-points, bands at 2 k-points): 5.9 min on 16 vCPUs (AMD EPYC).", "Our DFT code, r²SCAN single point with band energies (42 atoms, 45 k-points, bands at 4 k-points): 21 s on 16 vCPUs (AMD EPYC).", "Our DFT code, r²SCAN DFPT Γ-point phonons, permittivity and Born charges with their ground state (42 atoms, 20 k-points, further k-points of its own for the field's response): 5.1 min on 16 vCPUs (AMD EPYC).", "pydefect, finite-size charge corrections, 19 runs: 2 to 3 s each on 4 vCPUs (AMD EPYC), summing to 42 s.", "Its runs, timed or not, include those on the perfect crystal, and any on an element, but not those behind its hull of competing phases."]}}